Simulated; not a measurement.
{"property": "binding energies and charge levels of a defect pair", "host": "wurtzite BeO", "formula": "BeO", "space_group": "P6_3mc", "defect": "a vacancy of Be next to a vacancy of Be", "symbol": "v_Be–v_Be", "method": "The defects' values and the gaps are calculated by DFT, and not measured. The main ones are the hybrid HSE06's, with PBE0's and r²SCAN's beside them where those were obtained. The program is the DFT code, a plane-wave PAW code, at 420 eV, with one mean-value k-point in each supercell. In every functional the cell is held at r²SCAN's lattice, and the host's sites and the distances between them are r²SCAN's. At each charge r²SCAN relaxed many starts in the small cell (sites, bonds made or broken, spins and random moves), and the best of those in the main cell. HSE06 then relaxed the best few at the charges that might be stable, with further starts where a carrier might settle on one atom. PBE0, whose gap is wider, relaxed HSE06's lowest states again. Charged cells have Kumagai and Oba's correction (Phys. Rev. B 89, 195205), by our own code, with the static permittivity. Band edges are the perfect crystal's in the same functional, a hybrid's from a coarse mesh plus r²SCAN's change to a fine one, and they aren't shifted to the measured gap. As a check of the size, r²SCAN's lowest structures were relaxed again in the large cell. There is no spin–orbit coupling, dispersion term or vibrational energy. Each run's spin is collinear and fixed. Open shells with no net spin were tried only on dangling bonds in a covalent crystal, or where some moments had turned over by themselves. Holes on separate anions were mostly tried only with parallel spins, so their net spin is undecided.", "known_error": "Against 60 measured levels of pairs, most of them in Si and none a deep one in an oxide, this method's HSE06 missed by 0.09 eV on average and by at most 0.42, so close levels or spins may be in the wrong order, and 14 of the 60 came out metastable or at or beyond a band's edge. Against 18 measured binding energies HSE06 missed by 0.21 eV on average and by at most 0.74, nearly always binding too strongly. Other functionals' values weren't checked against measurements. Levels in wide-gap oxides and nitrides are probably less sure, since they move with the share of exact exchange. The large cell moved about 95% of r²SCAN's levels and bindings by 0.09 eV or less, though it tends to move a layered host's further. Searching 61 defects again, with three times the random moves, found a lower state in HSE06 for 5 of them, by 0.2 to 0.5 eV, and at 7 of 183 stable charges.", "definitions": "The two parts are nearest neighbours of their kinds of site, and an interstitial lies beside its partner or on an atom beside it. A binding energy is the separate parts' energy less the pair's, so it's positive where they attract. At a fixed charge the parts share it in the cheapest way that their counted states allow, which may leave a hole (h⁺) or an electron (e⁻) to the crystal. At a given Fermi level each has its own stable charge, and electrons come and go at that level. A neutral defect is the lowest of its neutral state and its charged ones with their carriers given to the crystal, at the band's edge or self-trapped. Each charge has the lowest sites, shape and spin that were found for it, so a level may join states on unlike sites. Levels are thermodynamic. Stable charges, structures and unlabelled values are HSE06's. A level at or just beyond an edge is of a localised state, and may lie inside the real gap, above all where HSE06's is too narrow. Another functional's values are for the same charges, from its own valence band, and may lie outside its own gap. They're left out where no such state was obtained in it, or its lowest isn't counted. A state isn't counted if a carrier has over 30% of its weight spread on the far half of the atoms, so shallow, hydrogen-like levels are missing, and such a donor or acceptor shows as charged across the gap. Nor is one in which the host breaks down at an extreme charge, by joining its anions with more holes than the parts bring or by further atoms leaving their sites, though most that have a milder charge's shape do count, as do most pairs with v_O at +2. Such states weren't searched in full. A state's energy is its cell's less the perfect cell's, with its electrons exchanged at the valence band's top and no reservoir for its atoms. Its nearest atoms are in Å from its middle. An atom's moment is the spin in its share of the cell, which can be a neighbour's dangling bond's. A small v is a vacancy.", "notes_with_values_in_HSE06_unless_they_name_another_method": ["Some of these results are doubtful; see the notes after them."], "band_gap_eV": {"HSE06": 9.58, "PBE0": 10.33, "r2SCAN": 8.55}, "binding_energies": {"at_fixed_charge": [{"reaction": "v_Be(+1) + v_Be(+1) → v_Be–v_Be(+2)", "doubt": "Undecided, since in HSE06 it would move by +1.2 eV with the rearranged states that aren't counted.", "binding_eV": {"HSE06": -0.27, "PBE0": -0.23, "r2SCAN": -0.49, "r2SCAN_in_the_large_cell": -0.47}}, {"reaction": "v_Be(0) + v_Be(+1) → v_Be–v_Be(+1)", "binding_eV": {"HSE06": 0.75, "PBE0": 0.77}}, {"reaction": "v_Be(0) + v_Be(0) → v_Be–v_Be(0)", "binding_eV": {"HSE06": 0.77, "PBE0": 0.78, "r2SCAN": 0.41, "r2SCAN_in_the_large_cell": 0.41}}, {"reaction": "v_Be(-1) + v_Be(0) → v_Be–v_Be(-1)", "binding_eV": {"HSE06": 0.72, "PBE0": 0.73, "r2SCAN": 0.46, "r2SCAN_in_the_large_cell": 0.46}}, {"reaction": "v_Be(-1) + v_Be(-1) → v_Be–v_Be(-2)", "binding_eV": {"HSE06": 0.08, "PBE0": 0.09, "r2SCAN": -0.14, "r2SCAN_in_the_large_cell": -0.13}}, {"reaction": "v_Be(-2) + v_Be(-1) → v_Be–v_Be(-3)", "binding_eV": {"HSE06": -0.43, "PBE0": -0.42, "r2SCAN": -0.67, "r2SCAN_in_the_large_cell": -0.67}}, {"reaction": "v_Be(-2) + v_Be(-2) → v_Be–v_Be(-4)", "binding_eV": {"HSE06": -2.27, "PBE0": -2.27, "r2SCAN": -2.24, "r2SCAN_in_the_large_cell": -2.28}}], "by_fermi_level_in_HSE06": [{"fermi_level": "the valence band's top", "reaction": "v_Be(+1) + v_Be(+1) → v_Be–v_Be(+2)", "doubt": "Undecided, since in HSE06 it would move by +1.2 eV with the rearranged states that aren't counted.", "binding_eV": {"HSE06": -0.27}}, {"fermi_level": "mid-gap", "reaction": "v_Be(-2) + v_Be(-2) → v_Be–v_Be(-4)", "binding_eV": {"HSE06": -2.27}}, {"fermi_level": "the conduction band's bottom", "reaction": "v_Be(-2) + v_Be(-2) → v_Be–v_Be(-4)", "binding_eV": {"HSE06": -2.27}}], "between_neutral_defects_in_HSE06": {"binding_eV": {"HSE06": 0.77}, "with_their_carriers_in_the_crystal": []}}, "stable_charges_in_HSE06": [2, 1, 0, -1, -2, -3, -4], "charge_transition_levels": [{"transition": "(+2/+1)", "above_valence_band_eV": {"HSE06": 0.17, "PBE0": 0.56}, "below_conduction_band_in_HSE06_eV": 9.4}, {"transition": "(+1/0)", "above_valence_band_eV": {"HSE06": 1.17, "PBE0": 1.55}, "below_conduction_band_in_HSE06_eV": 8.4}, {"transition": "(0/-1)", "above_valence_band_eV": {"HSE06": 1.83, "PBE0": 2.21, "r2SCAN": 1.07, "r2SCAN_in_the_large_cell": 1.05}, "below_conduction_band_in_HSE06_eV": 7.75}, {"transition": "(-1/-2)", "above_valence_band_eV": {"HSE06": 2.41, "PBE0": 2.8, "r2SCAN": 1.7, "r2SCAN_in_the_large_cell": 1.71}, "below_conduction_band_in_HSE06_eV": 7.17}, {"transition": "(-2/-3)", "above_valence_band_eV": {"HSE06": 2.89, "PBE0": 3.27, "r2SCAN": 2.38, "r2SCAN_in_the_large_cell": 2.38}, "below_conduction_band_in_HSE06_eV": 6.69}, {"transition": "(-3/-4)", "above_valence_band_eV": {"HSE06": 4.23, "PBE0": 4.62, "r2SCAN": 3.43, "r2SCAN_in_the_large_cell": 3.46}, "below_conduction_band_in_HSE06_eV": 5.34}], "parts_alone": {"v_Be": {"stable_charges_in_HSE06": [1, 0, -1, -2], "charge_transition_levels": [{"transition": "(+1/0)", "above_valence_band_eV": {"HSE06": 1.19, "PBE0": 1.57, "r2SCAN": 0.47, "r2SCAN_in_the_large_cell": 0.46}, "below_conduction_band_in_HSE06_eV": 8.38}, {"transition": "(0/-1)", "above_valence_band_eV": {"HSE06": 1.77, "PBE0": 2.15, "r2SCAN": 1.11, "r2SCAN_in_the_large_cell": 1.11}, "below_conduction_band_in_HSE06_eV": 7.8}, {"transition": "(-1/-2)", "above_valence_band_eV": {"HSE06": 2.38, "PBE0": 2.77, "r2SCAN": 1.85, "r2SCAN_in_the_large_cell": 1.85}, "below_conduction_band_in_HSE06_eV": 7.19}]}}, "states": [{"method": "HSE06", "charge": 2, "stable_for_fermi_levels_eV": [0.0, 0.17], "net_spin_μB": 6, "structure": "A 4-fold site of Be is empty. A 4-fold site of Be is empty. The two empty sites are 2.68 Å apart. Its largest moments, in μB, are 0.97 on O, 0.84 on O, 0.84 on O, 0.81 on O, 0.79 on O and 0.79 on O.", "energy_eV": {"HSE06": 203.451}, "of_which_Kumagai_Oba_correction_eV": 0.651, "nearest_atoms": ["O 0.65 -0.37 0.82", "O -0.72 0.42 -1.64", "O 0.67 -2.13 -1.69", "O 2.18 0.49 -1.69", "O -2.20 -0.50 0.49", "O -0.67 2.16 0.49", "O -0.67 0.39 2.98"], "next_state_found": {"method": "HSE06", "higher_by_eV": {"HSE06": 0.07}, "net_spin_μB": 6, "structure": "A 4-fold site of Be is empty. A 4-fold site of Be is empty. The two empty sites are 2.69 Å apart. Its largest moments, in μB, are 0.98 on O, 0.83 on O, 0.83 on O, 0.81 on O, 0.74 on O and 0.66 on O."}}, {"method": "HSE06", "charge": 1, "stable_for_fermi_levels_eV": [0.17, 1.17], "net_spin_μB": 3, "structure": "A 4-fold site of Be is empty. A 4-fold site of Be is empty. The two empty sites are 2.69 Å apart. Of the host's other atoms, these have drawn together: O–O from 2.69 to 1.48 Å. Of the host's other atoms, these have drawn apart: Be–O from 1.64 to 2.46 Å. Its largest moments, in μB, are 0.82 on O, 0.81 on O, 0.76 on O and 0.19 on O.", "energy_eV": {"HSE06": 203.625}, "of_which_Kumagai_Oba_correction_eV": 0.094, "nearest_atoms": ["O -1.15 -0.13 -0.59", "O -1.92 -1.39 -0.64", "O 0.69 1.19 1.70", "O 0.80 -2.03 -0.58", "O 0.68 2.90 -0.57", "O 2.21 0.28 -0.58", "O -0.66 -1.17 1.88"], "next_state_found": {"method": "HSE06", "higher_by_eV": {"HSE06": 0.0}, "net_spin_μB": 1, "structure": "A 4-fold site of Be is empty. A 4-fold site of Be is empty. The two empty sites are 2.69 Å apart. Of the host's other atoms, these have drawn together: O–O from 2.69 to 1.48 Å. Of the host's other atoms, these have drawn apart: Be–O from 1.64 to 2.46 Å. Its largest moments, in μB, are -0.82 on O, 0.81 on O, 0.77 on O and 0.19 on O. With opposed moments it may be a broken-symmetry stand-in, in which case the true spin state and the gaps to other spins may differ."}}, {"method": "HSE06", "charge": 0, "stable_for_fermi_levels_eV": [1.17, 1.83], "net_spin_μB": 2, "structure": "A 4-fold site of Be is empty. A 4-fold site of Be is empty. The two empty sites are 2.69 Å apart. Of the host's other atoms, these have drawn together: O–O from 2.69 to 1.48 Å. Of the host's other atoms, these have drawn apart: Be–O from 1.64 to 2.47 Å. Its largest moments, in μB, are 0.82 on O and 0.82 on O.", "energy_eV": {"HSE06": 204.799}, "of_which_Kumagai_Oba_correction_eV": 0, "nearest_atoms": ["O -1.14 -0.13 -0.59", "O -1.92 -1.39 -0.64", "O 0.68 2.82 -0.58", "O 0.69 1.15 1.77", "O 0.80 -2.04 -0.58", "O 2.20 0.28 -0.59", "O -0.67 -1.18 1.89"], "next_state_found": {"method": "HSE06", "higher_by_eV": {"HSE06": 0.23}, "net_spin_μB": 4, "structure": "A 4-fold site of Be is empty. A 4-fold site of Be is empty. The two empty sites are 2.69 Å apart. Its largest moments, in μB, are 0.91 on O, 0.81 on O, 0.77 on O, 0.74 on O, 0.22 on O and 0.11 on O."}}, {"method": "HSE06", "charge": -1, "stable_for_fermi_levels_eV": [1.83, 2.41], "net_spin_μB": 3, "structure": "A 4-fold site of Be is empty. A 4-fold site of Be is empty. The two empty sites are 2.69 Å apart. Its largest moments, in μB, are 0.90 on O, 0.83 on O and 0.81 on O.", "energy_eV": {"HSE06": 206.626}, "of_which_Kumagai_Oba_correction_eV": 0.376, "nearest_atoms": ["O -0.74 0.42 -0.58", "O -2.14 -1.99 -0.55", "O 0.67 2.84 -0.59", "O 0.80 -2.03 -0.56", "O 0.70 1.17 1.80", "O 2.20 0.29 -0.60", "O -0.68 -1.17 1.86"], "next_state_found": {"method": "HSE06", "higher_by_eV": {"HSE06": 0.07}, "net_spin_μB": 1, "structure": "A 4-fold site of Be is empty. A 4-fold site of Be is empty. The two empty sites are 2.69 Å apart. Of the host's other atoms, these have drawn together: O–O from 2.69 to 1.48 Å. Of the host's other atoms, these have drawn apart: Be–O from 1.64 to 2.48 Å. Its largest moments, in μB, are 0.81 on O."}}, {"method": "HSE06", "charge": -2, "stable_for_fermi_levels_eV": [2.41, 2.89], "net_spin_μB": 2, "structure": "A 4-fold site of Be is empty. A 4-fold site of Be is empty. The two empty sites are 2.69 Å apart. Its largest moments, in μB, are 0.90 on O and 0.81 on O.", "energy_eV": {"HSE06": 209.036}, "of_which_Kumagai_Oba_correction_eV": 1.216, "nearest_atoms": ["O 0.04 -0.85 -0.61", "O 2.80 -0.84 -0.59", "O -2.82 -0.87 -0.59", "O 1.35 0.02 1.81", "O -1.36 1.72 -0.59", "O -1.35 0.00 1.84", "O 1.35 1.76 -0.60"], "next_state_found": {"method": "HSE06", "higher_by_eV": {"HSE06": 0.29}, "net_spin_μB": 2, "structure": "A 4-fold site of Be is empty. A 4-fold site of Be is empty. The two empty sites are 2.69 Å apart. Of the host's other atoms, these have drawn together: O–Be from 2.72 to 1.85 Å. Of the host's other atoms, these have drawn apart: O–Be from 1.65 to 2.62 Å. Its largest moments, in μB, are 0.86 on O, 0.54 on O, 0.22 on O and 0.15 on O."}}, {"method": "HSE06", "charge": -3, "stable_for_fermi_levels_eV": [2.89, 4.23], "net_spin_μB": 1, "structure": "A 4-fold site of Be is empty. A 4-fold site of Be is empty. The two empty sites are 2.69 Å apart. Its largest moments, in μB, are 0.89 on O.", "energy_eV": {"HSE06": 211.925}, "of_which_Kumagai_Oba_correction_eV": 2.536, "nearest_atoms": ["O 0.00 0.87 -0.60", "O -2.82 0.87 -0.59", "O 2.82 0.87 -0.59", "O 1.35 -1.74 -0.60", "O -1.35 -1.74 -0.60", "O -1.35 0.00 1.84", "O 1.35 0.00 1.84"], "next_state_found": {"method": "HSE06", "higher_by_eV": {"HSE06": 0.05}, "net_spin_μB": 1, "structure": "A 4-fold site of Be is empty. A 4-fold site of Be is empty. The two empty sites are 2.68 Å apart. Its largest moments, in μB, are 0.88 on O."}}, {"method": "HSE06", "charge": -4, "stable_for_fermi_levels_eV": [4.23, 9.58], "net_spin_μB": 0, "structure": "One Be lies between the sites, with 4 O at 1.59 to 1.93 Å and 1 Be at 2.18 Å. A 4-fold site of Be is empty, 1.82 Å from the Be. A 4-fold site of Be is empty, 1.82 Å from the Be. A 4-fold site of Be is empty, 1.11 Å from the Be.", "energy_eV": {"HSE06": 216.156}, "of_which_Kumagai_Oba_correction_eV": 4.274, "nearest_atoms": ["Be 0.00 0.22 0.28", "O 1.34 -0.36 0.91", "O -1.34 -0.36 0.91", "O 0.00 0.61 -1.28", "O 0.00 2.09 0.75", "O 1.34 -2.09 -1.42", "O -1.34 -2.09 -1.42", "O 2.87 0.55 -1.42", "O -2.87 0.55 -1.42", "O 0.00 0.46 3.25", "Be 0.00 2.08 -0.86"], "next_state_found": {"method": "HSE06", "higher_by_eV": {"HSE06": 0.04}, "net_spin_μB": 0, "structure": "A 4-fold site of Be is empty. A 4-fold site of Be is empty. The two empty sites are 2.68 Å apart. Of the host's other atoms, these have drawn together: Be–O from 2.72 to 1.59 Å, Be–Be from 2.68 to 2.17 Å and Be–Be from 2.68 to 2.17 Å. Of the host's other atoms, these have drawn apart: Be–O from 1.65 to 2.67 Å."}}], "search": {"charges_tried": [-6, -5, -4, -3, -2, -1, 0, 1, 2], "r2SCAN_relaxations_in_the_small_cell": 575, "r2SCAN_relaxations_in_the_main_cell": 66, "HSE06_relaxations": 40}, "host_crystal": {"lattice": "relaxed in r²SCAN", "primitive_cell_Å": ["2.6903 0.0000 0.0000", "-1.3452 2.3299 0.0000", "0.0000 0.0000 4.3696"], "atoms_Å": ["Be 0.0000 1.5532 0.0005", "Be 1.3452 0.7766 2.1854", "O 0.0000 1.5532 1.6512", "O 1.3452 0.7766 3.8360"], "static_permittivity_in_r2SCAN_xx_yy_zz": [6.7, 6.7, 7.5], "supercells": {"small": {"atoms": 104, "nearest_image_Å": 9.7}, "main": {"atoms": 224, "nearest_image_Å": 12.5, "matrix": [[-3, -5, 1], [-5, -3, -1], [4, 1, -2]], "k_point": [0.105, -0.188, -0.333]}, "large": {"atoms": 456, "nearest_image_Å": 16}}}, "notes_on_the_results": {"notes_with_values_in_HSE06_unless_they_name_another_method": ["v_Be–v_Be(+2) is metastable: in r²SCAN the same atoms are 0.87 eV lower as another defect, which isn't counted and wasn't itself searched. There: One O lies 0.47 Å from a 4-fold site of Be, with 1 O at 1.39 Å. A 4-fold site of O is empty, 1.47 Å from the O. A 4-fold site of Be is empty, 2.64 Å from the O. The two empty sites are 1.64 Å apart. Its largest moments, in μB, are 0.82 on O, 0.56 on O, 0.56 on O, 0.49 on O, 0.48 on O and 0.46 on O.", "v_Be–v_Be(+2) is metastable: in HSE06 the same atoms are 1.17 eV lower as another defect, which isn't counted and wasn't itself searched. There: One O lies 0.41 Å from a 4-fold site of Be, with 1 O at 1.37 Å. A 4-fold site of O is empty, 1.52 Å from the O. A 4-fold site of Be is empty, 2.79 Å from the O. The two empty sites are 1.64 Å apart. Its largest moments, in μB, are 0.87 on O, 0.74 on O, 0.70 on O, 0.48 on O, 0.43 on O and 0.33 on O.", "v_Be–v_Be(+1) is metastable: in r²SCAN the same atoms are 0.39 eV lower as another defect, which isn't counted and wasn't itself searched. There: One O lies 0.42 Å from a 4-fold site of Be, with 1 O at 1.39 Å. A 4-fold site of Be is empty, 2.77 Å from the O. A 4-fold site of O is empty, 1.49 Å from the O. The two empty sites are 1.64 Å apart. Its largest moments, in μB, are 0.83 on O, 0.47 on O, 0.46 on O, -0.31 on O, -0.28 on O and -0.23 on O. With opposed moments it may be a broken-symmetry stand-in, in which case the true spin state and the gaps to other spins may differ.", "v_Be–v_Be(+1) has another spin within 0.1 eV, so its spin is undecided.", "v_Be–v_Be(+1) has more bonds between the host's anions than at -4, so its further holes may be held by the rearranged host as much as by the defect.", "v_Be–v_Be(-1) has another spin within 0.1 eV, so its spin is undecided.", "v_Be–v_Be(-3) has a charge correction of 2.5 eV, so its energy is less sure.", "v_Be–v_Be(-4) has a charge correction of 4.3 eV, so its energy is less sure.", "In r²SCAN, at some Fermi levels, the atoms of v_Be–v_Be are lower as another defect of charge +1, which isn't counted. There: One O lies 0.42 Å from a 4-fold site of Be, with 1 O at 1.39 Å. A 4-fold site of Be is empty, 2.77 Å from the O. A 4-fold site of O is empty, 1.49 Å from the O. The two empty sites are 1.64 Å apart. Its largest moments, in μB, are 0.83 on O, 0.47 on O, 0.46 on O, -0.31 on O, -0.28 on O and -0.23 on O. With opposed moments it may be a broken-symmetry stand-in, in which case the true spin state and the gaps to other spins may differ."]}, "run_times": ["search of many r²SCAN relaxations, four at a time, in the small cell, 12 runs (102 to 103 atoms): 390 to 2,210 s each on 16 vCPUs (AMD EPYC).", "r²SCAN relaxation, in the main cell, 67 runs: 31 to 481 s each on 8 vCPUs (AMD EPYC, Intel Xeon).", "HSE06 band edges, in the primitive cell (4 atoms): 8 s on 32 vCPUs (AMD EPYC).", "r²SCAN band edges, in the primitive cell, 2 runs (4 atoms): 6 to 8 s each on 32 vCPUs (AMD EPYC).", "HSE06 relaxation, in the main cell, 41 runs: 5 to 23 s each on one H100.", "r²SCAN relaxation, in the large cell, 8 runs: 4 to 12 s each on one H100.", "PBE0 relaxation, in the main cell, 8 runs: 5 to 10 s each on one H100.", "PBE0 band edges, in the primitive cell (4 atoms): 6 s on 32 vCPUs (AMD EPYC)."]}